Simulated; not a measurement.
{"formula": "FeP4", "space_group": "P2_1/c", "property": "Seebeck coefficient against doping and temperature", "of": {"carriers": "holes"}, "method": {"name": "Boltzmann equation at a constant relaxation time, on HSE06's bands with spin–orbit coupling, as our own script fitted them to its levels and r²SCAN's", "program": "The DFT code and BoltzTraP2 26.3.1", "known_error": "In our only tests with gaps over 1 eV in r²SCAN, on three oxides and TiCoSb, whose gaps reach 2.2 eV, it fell short of all 14 measured coefficients, typically by a third."}, "notes": ["BoltzTraP2 interpolated the bands from 247 k-points that symmetry leaves distinct, and misses further points near the edges by about 8 meV.", "Each mass is that of one parabolic band with as many holes and the same conductivity or Seebeck coefficient.", "The values without an axis are for grains of all orientations side by side. In so low a symmetry the axes are the conductivity's principal ones, which are found anew at each doping and temperature.", "While one sign of carrier conducts, the coefficient depends on how the relaxation time changes with energy, and not on its length. The second set of values has scattering in proportion to the density of states, which in doped crystals missed measurements by more, nearly always falling short, and sometimes had the wrong sign.", "The highest power factor is sought among the dopings of 10¹⁷ to 10²¹ per cm³ that give the coefficient the carriers' own sign, and leave the Fermi level within 0.5 eV of the gap.", "Doping only moves the Fermi level in the static crystal's bands, which is crude at 10²¹ per cm³. Phonon drag and polarons are left out, and whether the crystal can be so doped or so heated isn't calculated.", "The remaining notes are on the crystal's structure and ground state.", "A real form can lie above another if it is made at high pressure or temperature. DFT can also misrank two forms, as r²SCAN puts rutile above anatase, and hcp Co above bcc.", "r²SCAN puts the magnetic metals Cr, Fe and Co too low in energy beside many of their compounds, so one that has been made can seem unstable, most of all where that element is among its competing phases.", "The gap in r²SCAN is typically 20 to 30% too narrow, by our tests."], "caution": "Some of these results are doubtful; see the notes after them.", "structure": {"cell": {"a": 4.615, "b": 13.641, "c": 6.997, "beta": 101.57}, "sites": [["Fe", "2a", 0, 0, 0], ["Fe", "4e", 0.1426, 0.1695, 0.3812], ["P", "4e", 0.0725, 0.7249, 0.8644], ["P", "4e", 0.1961, 0.5535, 0.2506], ["P", "4e", 0.2636, 0.6129, 0.6953], ["P", "4e", 0.3455, 0.1072, 0.1465], ["P", "4e", 0.3686, 0.056, 0.5706], ["P", "4e", 0.4927, 0.2195, 0.9686]], "relaxed_in": "r²SCAN", "starting_structure": "a calculated one from the Materials Project"}, "values": {"seebeck_coefficient_microvolt_per_K": null}, "ground_state": {"method": "r²SCAN", "program": "dft", "energy_above_hull_meV_per_atom": 6, "magnetic_order": "none"}, "notes_on_the_results": {"notes": ["The fit to HSE06's levels misses by more than our check allows. So the figures are only a guide, and aren't counted as this crystal's values.", "The bands are r²SCAN's, corrected by a fit to HSE06's own levels at 60 k-points. Near the edges the fit misses a point that is left out of it by about 36 meV, on average.", "The bands have a gap of 2.04 eV, against a gap of 1.23 eV in r²SCAN with spin–orbit coupling.", "Within 0.3 eV of their top, the valence bands have maxima at the zone-boundary point k = (0.5, 0, 0) (one valley), at a point near k = (0.18, 0, −0.4) (2 valleys, 0.09 eV lower), at the zone-boundary point k = (0.5, 0, 0) (one valley, 0.14 eV lower) and at the zone-boundary point k = (0, 0, 0.5) (one valley, 0.16 eV lower). Here k is in the reciprocal axes of the conventional cell. Near the valence band's top the fit misses one of HSE06's own levels by 135 meV, so a valley there may be only the fit's, and the holes' masses and coefficients may be well off. Near the conduction band's bottom the fit misses one of HSE06's own levels by 106 meV. Valleys with a barrier of under 15 meV between them count as one.", "The remaining notes are on the crystal's structure and ground state.", "The crystal lies 6 meV per atom above another structure of this formula, a measured one (COD 1539808) in space group C2/c."]}, "run_times": {"this_property": ["r²SCAN+SOC single point with band energies, 8 runs (30 atoms, 20 k-points): from 31 s (bands at 6 k-points) to 2.8 min (bands at 55 k-points) on 16 vCPUs (Intel Xeon), summing to 11 min.", "Gaussian-process model of a hybrid's correction to the bands, 5 runs: 1 to 4 s each on 4 vCPUs (AMD EPYC), summing to 13 s.", "HSE06+SOC single point with band energies, 8 runs (30 atoms, 10 k-points, light settings): from 2.3 min (bands at 6 k-points) to 5.0 min (bands at 9 k-points) on 32 vCPUs (Intel Xeon), summing to 28 min.", "BoltzTraP2, band interpolation and Boltzmann transport (30 atoms, 25 bands, 247 irreducible k-points): 7 s on 4 vCPUs (AMD EPYC).", "BoltzTraP2, band interpolation and search for valleys (30 atoms, 25 bands, 247 irreducible k-points): 4 s on 4 vCPUs (AMD EPYC).", "Together these used 18 vCPU-hours."]}}